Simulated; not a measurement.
{"formula": "KCa3(CO3)4", "space_group": "R32", "property": "magnetic ground state among collinear orders", "method": {"name": "r²SCAN", "program": "dft", "known_error": "On oxides and halides that come out as metals without a U in our tests, it told rightly whether a magnet has a net moment or is an antiferromagnet in 25 of 44, and gave moments to 32 of 38 that have no magnetic order. Its competing phases and elements may have used any of our builds. Put on one zero, their energies agreed within 0.13 meV per atom in nine of ten, but about one magnetic run in fifty ended in another state."}, "notes": ["The moments are spins alone, and a site's is that within a sphere whose radius is about 0.4 of its atom's shortest bond.", "A label such as O1 counts that element's sites, in the structure's order.", "Without a U, r²SCAN can turn an insulating oxide or halide with moments into a metal.", "r²SCAN can give a metal moments that are too large, or that the real one lacks, and can choose the wrong order."], "caution": "Some of these results are doubtful; see the notes after them.", "values": {"magnetic_order": "ferromagnetic", "kind_of_order_is_decided_in_this_method": false, "net_moment_μB_per_formula_unit": 1.0, "magnetisation_T": 0.043, "site_moments_μB": {"O1": 0.05, "O3": 0.07}, "spin_polarisation_at_fermi_level_percent": -100, "whole_band_gap_of_the_insulating_spin_eV": 5.86, "list_of_orders": [{"order": "parallel spins", "energy_meV_per_magnetic_atom": 0}, {"order": "no moments", "energy_meV_per_magnetic_atom": 9.7}]}, "structure": {"cell": {"a": 10.227, "c": 8.96}, "sites": [["K", "3a", 0, 0, 0], ["Ca", "9d", 0.5383, 0, 0], ["C", "3b", 0, 0, 0.5], ["C", "9e", 0.464, 0, 0.5], ["O", "9e", 0.5903, 0, 0.5], ["O", "9e", 0.8743, 0, 0.5], ["O", "18f", 0.0082, 0.2108, 0.8085]], "relaxed_in": "r²SCAN", "starting_structure": "a calculated one from the Alexandria database"}, "ground_state": {"method": "r²SCAN", "program": "dft", "energy_above_hull_meV_per_atom": 44}, "notes_on_the_results": {"notes": ["By their coarse meshes of k-points, the list's energies can be several meV off.", "The polarisation is averaged over about 0.1 eV, and is negative since it favours the minority spin.", "The magnetic order is undecided, since a rougher run with opposed spins, which are slight within the atomic spheres, ended near or below parallel spins and wasn't followed up. The values are for the lowest of the other states.", "No state is clearly lower than this one, of those found from eight collinear starts. The list's distances and energies, per magnetic atom, are from rougher runs with fewer k-points, on the structure relaxed from parallel spins. With the two compared states relaxed and with the full k-points, the best other state lies 9.5 meV per magnetic atom higher. One rougher run, whose opposed spins are slight within the atomic spheres, ended 1.4 meV per magnetic atom above parallel spins, and isn't counted among the other states. So parallel spins may lead by less or not at all. The atoms that count as magnetic here are 3/4 of the O.", "The ground state's Fermi level lies less than 0.1 eV below a gap of about 5.6 eV, with 1 hole between them for every 20 atoms. A functional without exact exchange, or a high symmetry, can spread out a carrier that the real crystal traps. It is a half-metal, with its gap in the majority spin."]}}